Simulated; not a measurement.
{"formula": "Zr3SiO8", "space_group": "I-42m", "property": "electronic permittivity and Born charges", "method": {"name": "HSE06 perturbation theory, with the ions held, on the structure from r²SCAN", "program": "dft", "known_error": "In our tests of HSE06 on 19 crystals without moments, the electronic permittivity was typically 2% from the measured one, and at worst 35% too low."}, "notes": ["The indices and the reflectance, at normal incidence, hold well below the gap and above the vibrations, and the polarisability is by Clausius and Mossotti's relation. A single permittivity is a mean over directions, and the single index and the reflectance follow from the mean electronic permittivity. The principal indices are listed lowest first, and the birefringence is their spread.", "Tensors have x along a and y in the plane of a and b, and a Born tensor is that of the atom at its site's listed position, with a row for each direction of the field. An element's sites are numbered in the structure's order.", "The structure's stability wasn't tested in HSE06.", "The remaining notes are on the crystal's structure and ground state.", "The gap in r²SCAN is typically 20 to 30% too narrow, by our tests."], "structure": {"cell": {"a": 4.966, "c": 10.455}, "sites": [["Zr", "2a", 0, 0, 0], ["Zr", "4d", 0, 0.5, 0.25], ["Si", "2b", 0, 0, 0.5], ["O", "8i", 0.1893, 0.1893, 0.1613], ["O", "8i", 0.201, 0.201, 0.4161]], "relaxed_in": "r²SCAN", "starting_structure": "a calculated one from the Open Quantum Materials Database"}, "values": {"electronic_permittivity": 4.35, "refractive_index": 2.09, "principal_refractive_indices": [2.046, 2.105, 2.105], "birefringence": 0.058, "reflectance_below_the_gap": 0.124, "electronic_polarisability_Å3_per_formula_unit": 16.2, "electronic_permittivity_tensor": [[4.43, 0, 0], [0, 4.43, 0], [0, 0, 4.19]], "born_charges_e": [{"site": "Zr1", "mean": 5.24, "tensor": [[4.8, 0, 0], [0, 4.8, 0], [0, 0, 6.12]]}, {"site": "Zr2", "mean": 5.32, "tensor": [[5.78, -0.07, 0], [0.07, 5.78, 0], [0, 0, 4.41]]}, {"site": "Si", "mean": 3.75, "tensor": [[3.91, 0, 0], [0, 3.91, 0], [0, 0, 3.44]]}, {"site": "O1", "mean": -2.64, "tensor": [[-2.74, 0.87, -0.58], [0.87, -2.74, -0.58], [-0.49, -0.49, -2.45]]}, {"site": "O2", "mean": -2.27, "tensor": [[-2.33, -0.44, 0.14], [-0.44, -2.33, 0.14], [0.15, 0.15, -2.14]]}]}, "ground_state": {"method": "r²SCAN", "program": "dft", "energy_above_hull_meV_per_atom": 47, "magnetic_order": "none"}, "run_times": {"this_property": ["HSE06 single point (12 atoms, 16 k-points): 7 s on 16 vCPUs (AMD EPYC).", "HSE06 DFPT permittivity and Born charges with their ground state, 2 runs (12 atoms): 1.9 min (16 k-points) and 3.4 min (75 k-points) on 16 vCPUs (AMD EPYC).", "Together these used 86 vCPU-minutes."]}}